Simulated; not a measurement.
{"material": "amorphous Si₅₆Mg₄₄ oxynitride with 21% N", "nominal_atomic_percent": {"Mg": 18.24, "N": 12.29, "O": 46.24, "Si": 23.22}, "how_its_cells_were_made": "The learned potential PET-MAD-S 1.6 cooled 6 melts of about 98 atoms (starting temperature 3700 to 4000 K) at 81 to 88 K/ps, with its pressure corrected to DFT's, to 45% of their starting temperature, and then to 300 K in a few ps. VASP, in r²SCAN+rVV10 without spin, then relaxed each glass's atoms and volume at 0 K. Springs kept the hot anions from pairing. So fast a quench leaves more disorder than a real glass has, and the composition may really crystallise or unmix.", "cell": "Number 1 of 6. One cell's values scatter about the glass's.", "atoms_in_the_cell": {"Mg": 18, "N": 12, "O": 46, "Si": 23}, "structure": {"method": "A learned potential's quench, last relaxed in r²SCAN+rVV10 by our DFT code.", "cubic_cell_side_angstrom": 10.451, "positions_angstrom": {"Mg": [[10.24, 6.31, 9.27], [7.01, 8.94, 7.31], [1.08, 3.84, 0.03], [1.23, 9.85, 7.58], [7.1, 3.87, 5.85], [4.42, 1.98, 1.64], [9.6, 8.68, 1.81], [5.15, 6.83, 9.43], [4.78, 4.45, 7.98], [8.9, 4.72, 1.41], [4.32, 3.46, 4.49], [6.48, 0.58, 5.27], [1.61, 8.55, 4.81], [9.66, 3.23, 4.08], [1.88, 3.15, 2.95], [6.3, 9.87, 2.04], [7.27, 6.69, 2.93], [8.4, 3.75, 8.98]], "N": [[7.04, 7.42, 9.05], [6.77, 1.39, 2.09], [10.12, 0.21, 6.4], [2.19, 5.54, 10.2], [9.14, 6.3, 7.55], [9.8, 9.68, 3.69], [4.83, 10.13, 4.38], [1.96, 10.4, 4.18], [4.9, 4.95, 10.3], [1.33, 5.85, 6.72], [5.49, 3.75, 2.3], [6.94, 4.61, 7.86]], "O": [[9.28, 6.78, 2.64], [4.56, 2.16, 8.18], [10.21, 8.02, 5.71], [5.0, 4.75, 5.91], [6.3, 0.4, 7.21], [4.67, 9.96, 8.96], [2.38, 10.1, 10.22], [3.33, 8.28, 3.14], [0.27, 4.58, 2.6], [9.16, 1.93, 8.16], [3.41, 5.84, 2.12], [2.89, 3.43, 1.19], [0.47, 3.09, 6.4], [8.74, 1.25, 0.09], [8.63, 2.5, 5.64], [9.78, 4.59, 10.09], [1.62, 7.68, 1.22], [4.65, 7.27, 4.99], [0.14, 10.34, 9.35], [8.17, 3.6, 2.96], [9.9, 5.48, 4.91], [6.02, 8.18, 2.97], [2.3, 4.06, 4.72], [7.79, 9.44, 5.56], [6.91, 5.66, 4.54], [8.21, 9.72, 8.84], [2.15, 1.02, 7.83], [2.34, 8.41, 6.61], [9.55, 7.79, 10.32], [7.31, 3.42, 0.27], [7.17, 5.73, 1.25], [4.58, 10.37, 1.14], [3.78, 7.97, 10.34], [6.5, 7.02, 6.68], [3.52, 1.96, 3.32], [0.57, 10.29, 1.6], [2.82, 3.64, 7.31], [1.03, 2.01, 0.14], [6.23, 2.51, 4.57], [0.37, 1.93, 3.29], [3.84, 6.44, 7.92], [1.34, 6.84, 3.63], [6.31, 1.29, 9.81], [1.54, 7.63, 8.83], [7.68, 9.04, 0.93], [3.69, 1.7, 5.74]], "Si": [[2.27, 7.19, 10.23], [6.13, 4.54, 0.95], [2.42, 7.02, 7.43], [0.58, 0.31, 3.28], [10.16, 6.44, 6.27], [3.44, 0.68, 4.38], [6.73, 2.83, 3.03], [5.49, 0.84, 8.5], [7.47, 6.21, 7.84], [3.43, 4.88, 0.72], [9.14, 0.58, 9.12], [9.79, 1.85, 6.57], [8.09, 8.37, 9.97], [5.72, 6.17, 5.5], [3.19, 2.01, 7.25], [4.77, 8.52, 3.93], [1.7, 4.2, 6.21], [1.05, 0.46, 0.18], [2.49, 7.1, 2.48], [10.41, 5.95, 3.41], [7.29, 1.77, 0.56], [3.89, 9.65, 10.36], [9.39, 9.54, 5.31]]}}, "density": {"method": "The volume that VASP's r²SCAN+rVV10 gave after the learned potential's quench.", "known_error": "It was 4% from the measured density (root mean square) in 45 oxide glasses and dense films.", "g_per_cm3": 2.89}, "thermal_conductivity": {"method": "Calculated by the harmonic theory of Allen and Feldman, in r²SCAN+rVV10 without spin, by our plane-wave PAW DFT code. That relaxed the cell's atoms again at its volume, to 0.003 eV/Å, and found its force constants by perturbation theory, at 500 eV and Γ. They were interpolated to 4×4×4 wavevectors, with the long-ranged forces of the Born charges. A mode's diffusivity sums its couplings to the others by the heat flux, and we gave that sum's delta function a Gaussian's standard deviation of 1.4 meV, which is four spacings of the lower half of the modes. The modes have Bose–Einstein statistics, and the structure is frozen at every temperature. Anharmonicity, the long free paths of sound waves, any electrons' heat and a film's interfaces are left out.", "known_error": "It usually reads low, and it failed its check on films. For about 55 bulk oxide glasses at room temperature, it gave a median 0.8 of the measured value, and 0.65 to 1.1 for eight in ten. About a quarter of those were measured as diffusivities, which we multiplied by our own heat capacities. For 19 oxide and nitride films the median was 0.8 too, but that range was 0.5 to 1.6, and it predicted the changes between one laboratory's films no better than assuming none. In–Zn and In–Ga–Zn oxides read 0.45 to 0.75, and no oxide of Hf or Zr could be checked. Other temperatures are nearly unchecked, and the cold values can be much lower still, as Si₃N₄'s was at 100 K.", "at_300_k_w_per_m_k": 1.18, "along_x_y_and_z_at_300_k_w_per_m_k": [1.17, 1.21, 1.17], "by_temperature_w_per_m_k": {"100 K": 0.528, "150 K": 0.787, "200 K": 0.967, "250 K": 1.09, "300 K": 1.18, "400 K": 1.3, "500 K": 1.37, "600 K": 1.42}}, "dielectric_response": {"method": "Perturbation theory in r²SCAN+rVV10 by our DFT code, on a shifted 2×2×2 mesh, with the ions' part from the harmonic modes at Γ. One soft mode can dominate that part in a cell.", "known_error": "These weren't themselves checked against measurements. In 356 oxide cells both constants were a median 2% above those of a method in VASP, whose static constant erred by about 25% against measured oxides. That one was 1.6 to 1.8 times too high for five of nine films with much La or Zr, and only 0.4 to 0.6 of the four highest measured constants, those of Nb₂O₅, SrTa₂O₆, LaLuO₃ and a bismuth borate.", "electronic_dielectric_constant": 2.9, "static_dielectric_constant": 8.13, "mean_born_charges_e": {"Mg": 2.07, "N": -2.12, "O": -1.81, "Si": 3.11}}, "run_times": ["r²SCAN+rVV10 relaxation, perturbation theory with a field and Allen–Feldman sums in our DFT code (99 atoms): 343 s on 16 vCPUs (AMD EPYC)."]}